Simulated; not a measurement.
{"formula": "MgNbIrZn", "space_group": "F-43m", "property": "refractive index and optical absorption", "method": {"name": "r²SCAN by independent particles, moved to HSE06's gap, without excitons, local fields, phonons or spin–orbit coupling", "program": "dft", "known_error": "In our tests on 54 crystals with direct gaps over 1.2 eV, it missed the refractive index measured below the gap by 3% on average, while Abbe numbers were about a quarter too high, and absorption near the edge was often only half the measured."}, "notes": ["The onsets share the error of HSE06's gap. In our tests on nine compounds of Pd, Pt or Ir without moments, none an oxide, fluoride or chloride, HSE06 missed the measured gap by 0.3 eV on average, either way.", "The remaining notes are on the crystal's structure and ground state.", "In an intermetallic compound, boride, carbide or silicide of a transition metal, the gap in r²SCAN can be too wide as well as too narrow."], "caution": "Some of these results are doubtful; see the notes after them.", "values": {"refractive_index_at_long_wavelengths": 4.7, "electronic_permittivity": 22.1, "refractive_index_at_589_nm": 7.98, "abbe_number": null, "onset_of_direct_absorption_at_1_per_μm_eV": 1.64, "onset_above_band_gap_eV": 0.35, "onset_of_direct_absorption_at_10_per_μm_eV": 1.83, "direct_absorption_at_589_nm_per_μm": 76, "efficiency_of_an_ideal_solar_cell_0.5_μm_thick_by_direct_absorption_percent": 21.7}, "structure": {"cell": {"a": 6.256}, "sites": [["Mg", "4a", 0, 0, 0], ["Nb", "4c", 0.25, 0.25, 0.25], ["Ir", "4b", 0.5, 0.5, 0.5], ["Zn", "4d", 0.75, 0.75, 0.75]], "relaxed_in": "r²SCAN", "starting_structure": "a calculated one from the Open Quantum Materials Database"}, "ground_state": {"method": "r²SCAN", "program": "dft", "energy_above_hull_meV_per_atom": 67, "magnetic_order": "none"}, "notes_on_the_results": {"notes": ["Every transition is moved up by 0.33 eV, which makes the least direct gap 1.64 eV, as in HSE06. The band gap in HSE06 is 1.29 eV, and without phonons nothing is absorbed between the two.", "The transition across r²SCAN's least direct gap, at X, is allowed: its Kane energy 2|p|²/m is 3.21 eV, as a mean over polarisations. That is summed over the 2 transitions within about 0.03 eV of the lowest.", "Up to 9 eV, the mean ε₂, smoothed by 0.1 eV, has peaks of 48 at 2.2 eV, 19 at 4.4 eV and 8.7 at 8.7 eV.", "Light of 589 nm lies above the direct gap, so the index there is the real part of a complex one, which we haven't tested and which can change fast with the wavelength. The index doesn't rise from 656 nm to 486, where it is 7.27 and 5.11, so it has no Abbe number.", "Sunlight (AM1.5G) offers 36.1 mA/cm² above the band gap of 1.29 eV, of which a film 500 nm thick on a mirror, with no reflection at its front, absorbs 24.0 by direct transitions. With only the radiative loss of a perfect absorber with that gap, a film's efficiency would be 21.7%. With so indirect a gap a real film also absorbs with a phonon's help, as silicon does, and could be far more efficient.", "Spin–orbit coupling, which is left out, narrows the least direct gap by 0.10 eV, and may move the onsets by as much."]}, "run_times": {"this_property": ["HSE06 single point with band energies (4 atoms, 6×6×6 k-mesh, bands at 2 k-points): 16 s on 16 vCPUs (Intel Xeon).", "r²SCAN single point with independent-particle optics (4 atoms, 7×7×7 k-mesh, 50 bands, k·p interpolation between the k-points): 20 s on 4 vCPUs (Intel Xeon).", "r²SCAN single point with independent-particle optics (4 atoms, 7×7×7 k-mesh, 1 k-point for the optics, 17 empty bands): 7 s on 4 vCPUs (Intel Xeon).", "Together these used 6.1 vCPU-minutes."]}}